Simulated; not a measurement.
{"formula": "CrTi2Te6", "space_group": "C2/m", "property": "electric field gradients and quadrupole couplings", "method": {"name": "r²SCAN+rVV10", "program": "dft", "known_error": "In our tests on 74 crystals, none a known magnet or with a U, 83 quadrupole couplings lay typically 10% from the measured ones, but small ones can be far off, and in four salts with nearly degenerate d orbitals Fe's Mössbauer splittings were mostly 1.6 to 3 times too large."}, "notes": ["The gradients are for atoms at rest. Vzz is the tensor's principal value of largest size. A coupling is the size of eQVzz/h, for the isotope's tabulated quadrupole moment Q (Stone, IAEA, INDC(NDS)-0833, 2021). A site's number counts its element's sites in the structure's order.", "Spin–orbit coupling is left out, which can move the gradients at and beside Te. In our tests it moved some heavy elements' by next to nothing, and Bi's in Bi₂Se₃ by over half.", "The gradients are those of the magnetic state, whose order, uneven filling of the orbitals or slight distortion can give a site a gradient or an asymmetry that the structure's symmetry forbids. Where it makes a site's atoms differ, the largest is given. An NQR line leaves out the hyperfine field of that order, which would split it.", "The remaining notes are on the crystal's structure and ground state.", "r²SCAN+rVV10 can give a metal moments that are too large, or that the real one lacks, and can choose the wrong order."], "caution": "Some of these results are doubtful; see the notes after them.", "values": {"sites": {"Cr": {"Vzz_1e21_V_per_m2": 1.95, "asymmetry": 0.98, "isotope": "53Cr", "quadrupole_coupling_size_MHz": 7.06, "highest_NQR_line_MHz": 4.05}, "Ti": {"Vzz_1e21_V_per_m2": -2.53, "asymmetry": 0.03, "Vzz_axis": "at 49° to its shortest bond (to Te)", "isotope": "49Ti", "quadrupole_coupling_size_MHz": 15.1, "highest_NQR_line_MHz": 3.23}, "Te1": {"Vzz_1e21_V_per_m2": -11.0, "asymmetry": 0.85}, "Te2": {"Vzz_1e21_V_per_m2": -7.51, "asymmetry": 0.12}, "Te3": {"Vzz_1e21_V_per_m2": -13.2, "asymmetry": 0.12}}}, "structure": {"cell": {"a": 14.576, "b": 3.809, "c": 9.264, "beta": 108.92}, "sites": [["Cr", "2a", 0, 0, 0], ["Ti", "4i", 0.3352, 0, 0.6718], ["Te", "4i", 0.0239, 0, 0.3049], ["Te", "4i", 0.3074, 0, 0.3595], ["Te", "4i", 0.362, 0, 0.9763]], "relaxed_in": "r²SCAN+rVV10", "starting_structure": "a calculated one from the Alexandria database"}, "ground_state": {"method": "r²SCAN+rVV10", "program": "dft", "energy_above_hull_meV_per_atom": 3, "magnetic_order": "antiferromagnetic", "kind_of_order_is_decided_in_this_method": false}, "notes_on_the_results": {"notes": ["At Cr, Te1, Te2 and Te3, a coarser mesh of k-points may change the gradient by up to a quarter, or by 0.04 × 10²¹ V/m² where it is small.", "Where the asymmetry is near 1, Vzz's sign and axis say little.", "The remaining notes are on the crystal's structure and ground state.", "The magnetic order is undecided, since the lowest states are too close to rank with confidence."]}, "run_times": {"this_property": ["r²SCAN+rVV10 single point with electric field gradients, 2 runs (18 atoms, spin-polarised): 1.9 min (225 k-points) and 3.4 min (432 k-points) on 16 vCPUs (AMD EPYC)."]}}